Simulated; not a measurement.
{"formula": "Na2TlTiCl6", "space_group": "P1", "property": "magnetic ordering temperature, exchange couplings and magnons", "method": {"name": "r²SCAN+U+rVV10 (U = 1.4 eV on Ti) fit to collinear orders' energies, with a classical Monte Carlo", "program": "The DFT code and UppASD 6.0.2", "known_error": "On oxides and fluorides with a U it was mostly too low, and came within a quarter of the measured ordering temperature for 7 of 9 in our first test but only 1 of 11 in a second, where it gave 0.1 to 2 times the measured one, and it was far too high for a ferromagnetic iodide."}, "notes": ["These values belong to the calculated collinear order, which may well not be the real one, and another order would have others.", "The couplings are from the energies of collinear orders, with the relaxed crystal held. 18 runs were made, in cells of up to 40 atoms. The k-meshes have 12 to 24 points.", "The Curie–Weiss temperature is much rougher than an ordering temperature, and can have the wrong sign where couplings compete.", "With the same couplings, quantum spins S would have mean-field and Curie–Weiss temperatures (S + 1)/S times as large as these classical ones.", "With a U the couplings and magnons may still be too strong. Classical spins order too low, which can hide that in the temperature.", "The values leave out spin–orbit coupling.", "The remaining notes are on the crystal's structure and ground state.", "In our tests on five chlorides and bromides, the gap in r²SCAN with a U was up to 1.5 eV too narrow.", "r²SCAN+U+rVV10 can choose the wrong magnetic order, or give one to a crystal that really has none.", "A U can give moments to a compound with one d electron that really has none, as it does the metal SrVO₃, and VO₂, whose ions really pair.", "With a U, an order of the d orbitals can distort a crystal far more than it really does."], "caution": "Some of these results are doubtful; see the notes after them.", "values": {"curie_temperature_K": null}, "structure": {"cell": {"a": 6.826, "b": 6.893, "c": 7.434, "alpha": 90.52, "beta": 117.07, "gamma": 119.41}, "sites": [["Na", "1a", 0, 0, 0], ["Na", "1a", 0.047, 0.5278, 0.5693], ["Tl", "1a", 0.4288, 0.7124, 0.148], ["Ti", "1a", 0.3871, 0.1931, 0.5771], ["Cl", "1a", 0.1706, 0.361, 0.335], ["Cl", "1a", 0.2247, 0.2594, 0.7894], ["Cl", "1a", 0.5287, 0.1678, 0.3349], ["Cl", "1a", 0.5314, 0.9745, 0.7918], ["Cl", "1a", 0.8192, 0.567, 0.7872], ["Cl", "1a", 0.9742, 0.8112, 0.3339]], "relaxed_in": "r²SCAN+U+rVV10 (U = 1.4 eV on Ti)", "starting_structure": "a calculated one from the Alexandria database"}, "ground_state": {"method": "r²SCAN+U+rVV10", "program": "dft", "energy_above_hull_meV_per_atom": 40, "magnetic_order": "ferromagnetic", "kind_of_order_is_decided_in_this_method": false}, "notes_on_the_results": {"notes": ["The fit is too poor for any of the figures below to be given as a value. Such a misfit comes from couplings of more than two spins, from orbitals that are filled differently in different orders, or from longer couplings than could be fitted.", "They are fitted to E = −Σ J e·e over pairs of unit vectors, so a positive J favours parallel spins. There are 6 couplings, out to 7.5 Å, which take in those of longer bonds. Of the couplings, 2 are too small to tell from none, and taken as none. The fit misses the energies by 0.01 meV per spin, where those energies span 0.20 meV per spin. The spins are Ti 1.0 μB, by the orders' net moments.", "The chief couplings in meV, each with the first atom's number of such neighbours: Ti–Ti −0.02 (2 at 6.83 Å), +0.04 (2 at 6.89 Å), +0.01 (2 at 6.92 Å), +0.03 (2 at 7.49 Å).", "All of one atom's couplings add up to: Ti +0.14 meV.", "Cooled in UppASD, the model ends in a spiral or canted state, 0.01 meV per spin below this order. That gain is 8.5% of the cooled state's energy. In that state the Ti–Ti pairs at 6.83 Å that are parallel in this order have a mean cosine of −0.83, and the Ti–Ti pairs at 6.92 Å that are parallel in this order have a mean cosine of −0.71. The gain is under twice what the fit misses its own energies by, so it doesn't show which state is really lower.", "In a classical Monte Carlo (UppASD) the cooled state orders at 0.31 K, against 0.59 K in mean field. That state isn't the collinear order that was calculated. In one direction the order has next to no stiffness, so the Monte Carlo's figure depends much on the shape of the sample that was simulated, and isn't given as a value. The Curie–Weiss temperature is +0.54 K for these classical spins.", "The remaining notes are on the crystal's structure and ground state.", "The crystal's relaxation began in space group R3 with 10 atoms in the primitive cell, and didn't keep that symmetry.", "The magnetic order is undecided, since the lowest states are too close to rank with confidence.", "The gap depends on the order: in r²SCAN+U+rVV10 and on the same k-points, another state, with opposed spins and no net moment, has a gap that is 0.12 eV wider."]}, "run_times": {"this_property": ["r²SCAN+U+rVV10 single point, 18 runs (spin-polarised): from 10 s (20 atoms, 24 k-points) to 65 s (40 atoms, 12 k-points) on 16 vCPUs, summing to 7.8 min.", "UppASD, classical Heisenberg Monte Carlo temperature scan with the model's ground state (1 spin and 4 couplings per cell, supercells of some thousands of spins): 1.8 min on 16 vCPUs (AMD EPYC).", "Together these used 2.5 vCPU-hours."]}}